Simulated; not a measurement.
{"formula": "Ba3SiS5", "space_group": "Pnma", "property": "barrier to an ion's migration", "of": {"ion": "Ba", "charge": 2, "mechanism": "vacancy", "path": "the easiest"}, "method": {"name": "HSE06 in a supercell, on paths from nudged elastic bands in the learned potential PET-MAD", "program": "The DFT code, with UPET 0.3.1 and ASE 3.30 for the paths", "known_error": "In our tests on 21 barriers of charged defects in insulators, nearly all of them vacancies, HSE06 missed the measured one by 0.16 eV on average and was too low in 17, where r²SCAN missed by 0.13 eV."}, "notes": ["The barrier is the least energy, above the lowest form of one isolated vacancy, at which the hops that were found join into an endless path. The energy to make the vacancy, its binding to other defects, and zero-point motion are left out.", "The potential's own figures and the size corrections come from structures that the learned potential PET-MAD relaxed and DFT didn't. The potential was trained on r²SCAN, and has no notion of charge.", "Each energy has its own size correction, for the strain between the defect and its periodic copies, which the potential finds in a cell of 288 atoms. By a sum over point charges, the charge's interaction with its copies makes the barrier too high by about 0.6 eV divided by the static permittivity, which wasn't calculated.", "HSE06 samples the supercell's whole zone with one special k-point.", "An element's sites are numbered in the order in which the structure lists them.", "The search follows a limited number of forms and hops, and can miss a lower path.", "Fixed settings of the search for hops, unless a run says otherwise: BFGS relaxes the defect's forms to 0.015 eV/Å or for 150 steps, whichever comes first. Each hop is first relaxed halfway along, in up to 5 of the roomiest ways past the atoms in between. Only hops that may bear on a barrier, and a few more, get a band, by one of those ways. Another way gets one only if its middle lies below that band's top, so a lower way can be missed. A band starts with 5 to 9 images between its ends, and has springs of 1 eV/Å² and the improved tangent. FIRE moves it to 0.3 eV/Å or for 25 steps, and then, with its top image climbing and looser limits for the others, to 0.04 eV/Å or for 80 steps. A band that passes a resting place is split there. A top image that hasn't settled is then moved on its own, by BFGS. A hop is given up if its ends relax to other places, if over 0.12 eV/Å is left on its top image, or if an atom jumps over 2.2 Å between images. In a larger cell BFGS relaxes each form and saddle to 0.01 eV/Å or for 110 steps, with a saddle kept from moving along its unstable mode, or along its band if none is found. It counts as lost there if its fastest atom's distance to one of its 4 nearest neighbours changes by over 0.3 Å. Any band still running 120 minutes into the search is stopped, and so is any relaxation at 180 minutes.", "Fixed settings of the denser bands in PET-MAD: up to 12 hops that still have no saddle, and may decide the easiest path or the barrier that was asked for, get such bands from two starts, and keep the lower. Those have 7 to 35 images between their ends, whatever number the run has set, and springs of 5 eV/Å². FIRE moves them whole for up to 250 steps, and only then do their top images climb, by BFGS. They are given up 220 minutes into the search, and in this potential the search's other two limits on time are 180 minutes longer than usual.", "Fixed settings of DFT's correction of a hop: it takes up to 10 quasi-Newton steps, which start from the potential's force constants and move no atom over 0.2 Å. They end once the next is predicted to change the energy by under 0.02 eV, or 0.06 after the last that is allowed, and that change is added. A saddle whose first forces reach 0.15 eV/Å (rms) is also tested by a step off it, if any step is left. HSE06 takes its own such steps after the semilocal functional's, from that one's geometry and force constants wherever it has settled the cell.", "The remaining notes are on the crystal's structure and ground state.", "The gap in r²SCAN+rVV10 is typically 20 to 30% too narrow, by our tests."], "values": {"barrier_eV": 1.03, "path_crosses_the_crystal": "along c", "hops_calculated_in_DFT": [{"between": "Ba2 and Ba2", "length_Å": 4.59, "saddle_above_the_lowest_form_eV": 1.03}, {"between": "Ba2 and Ba2", "length_Å": 4.37, "direction": "along b", "saddle_above_the_lowest_form_eV": 1.09}, {"between": "Ba1 and Ba2", "length_Å": 4.42, "saddle_above_the_lowest_form_eV": 1.18}], "energy_above_the_lowest_form_eV": {"Ba1": 0.0, "Ba2": 0.0}, "neighbours_of_the_moving_ion": {"at_the_limiting_saddle": "4 S at 2.84 to 3.24 Å, 1 more S at 3.33 Å and 1 Si at 3.55 Å", "nearest_other_atom_there": "Ba at 3.79 Å", "nearest_S_there_had_they_not_moved": "2.26 to 3.25 Å", "nearest_S_when_it_is_on_its_lattice_site": "9 at 3.22 to 3.75 Å"}, "size_correction_in_the_barrier_eV": -0.17, "by_the_learned_potential_alone": {"barrier_eV": 1.18, "energies_along_the_limiting_hop_without_size_correction_eV": [0.05, 0.16, 0.47, 0.88, 1.21, 1.36, 1.29, 0.97, 0.52, 0.19, 0.06], "limiting_hop_bows_by_Å": 0.5}}, "structure": {"cell": {"a": 11.941, "b": 9.478, "c": 8.545}, "sites": [["Ba", "4c", 0.0225, 0.25, 0.1128], ["Ba", "8d", 0.1815, 0.0193, 0.5763], ["Si", "4c", 0.4024, 0.25, 0.8062], ["S", "4c", 0.2266, 0.25, 0.8497], ["S", "4c", 0.2664, 0.25, 0.3178], ["S", "4c", 0.4946, 0.25, 0.0161], ["S", "8d", 0.0554, 0.5644, 0.1851]], "relaxed_in": "r²SCAN+rVV10", "starting_structure": "a measured one from the Crystallography Open Database"}, "ground_state": {"method": "r²SCAN+rVV10", "program": "dft", "energy_above_hull_meV_per_atom": 0, "magnetic_order": "none"}, "notes_on_the_results": {"notes": ["The supercell has 72 atoms and repeats every 12.8 Å, with the crystal's lattice held. The vacancy is made by removing Ba²⁺, against a uniform background charge, so no polaron goes with it. The lattice is r²SCAN+rVV10's, and HSE06's own could give another barrier. Nothing is added to HSE06 for the dispersion forces that the ground state's method has. The potential has no notion of charge, so its own energies may be those of another charge.", "As the potential relaxes it, without DFT, the vacancy is lowest at Ba1. It is 0.02 eV higher at Ba2.", "For comparison, r²SCAN+rVV10 by the DFT code puts the limiting saddle 1.22 eV above the same form of the vacancy, with the same correction for the cell's size, where HSE06 has 1.03. r²SCAN+rVV10's forces were already small for the vacancy and the saddle, which it left as the potential had relaxed them.", "On the vacancy as the potential had relaxed it, HSE06 found forces of 0.09 eV/Å (rms), and took 1 step, which moved atoms by up to 0.04 Å. On the saddle as the potential had relaxed it, HSE06 found forces of 0.08 eV/Å (rms), and took 1 step, which moved atoms by up to 0.05 Å.", "Of 12 candidate hops, the potential has a finished band for 5. The search dropped 1 of the 12 beforehand, for lying over about 5 eV halfway or for sliding to another resting place. With no correction for the cell's size, it has the limiting hop's top at 1.36 eV. The lowest hops that this calculation left to the potential are one from Ba1 to Ba2, of 4.37 Å, with its top at 1.40 eV; one from Ba1 to Ba2, of 4.90 Å, at 1.85 eV. Those with no finished band include one from Ba2 to Ba2, of 4.54 Å, whose roughly relaxed middle lies at 2.31 eV.", "HSE06's barrier was sought only for the easiest path. In the semilocal functional, the easiest path takes 1.22 eV, and joining hops into one network in all three directions takes 1.41 eV, by a calculation that rests partly on structures which only the potential relaxed.", "In the supercell the potential has 1.36 eV for the saddle that limits its own easiest path, and on the same structures, with no atom moved, a second potential, PET-OMat, has 1.39 eV."]}, "run_times": {"this_property": ["HSE06 single point, 11 runs: from 11 s (36 atoms, 2 k-points) to 2.4 min (71 atoms, 1 k-point, charged cell) on 16 vCPUs, summing to 14 min.", "r²SCAN+rVV10 single point (36 atoms, 2 k-points): 10 s on 4 vCPUs (AMD EPYC).", "r²SCAN+rVV10 single point, 6 runs (71 atoms, 1 k-point, charged cell): 10 to 17 s each on 16 vCPUs, summing to 78 s.", "The learned potential PET-MAD, relaxations and nudged elastic bands for a vacancy's hops, then single points of the smaller cell in PET-OMat (71 atoms, at least 5 paths, minima and saddles relaxed again with 287 atoms): 3.4 min on 16 vCPUs (AMD EPYC).", "The learned potential PET-MAD, finite-difference Hessian to precondition DFT's steps, 5 runs (71 atoms): 72 to 79 s each on 4 vCPUs (AMD EPYC), summing to 6.2 min.", "Together these used 5.4 vCPU-hours."]}}